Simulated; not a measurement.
{"formula": "Hf2CrRh", "space_group": "P4/mmm", "property": "orbital make-up of the electronic states", "method": {"name": "r²SCAN, with Löwdin's projections of the states", "program": "our DFT code", "known_error": "In our tests on 61 crystals, our DFT code and VASP agreed within 0.05 eV on a centre and 1 point on a share nine times in ten, but another choice of orbitals often changes a share by 10 to 60% of itself, and typically moves a centre by 0.1 eV, or by 0.3 for an early metal's d and 0.7 for a metal's p."}, "notes": ["Our DFT code projects the states on free atoms' orbitals, made orthogonal by Löwdin's method, and our own script averages over energy, so counts and shares are approximate.", "A shell's centre is the mean energy of the middle 80% of its filled states, over all its element's atoms, and its marks are the means around their 10% and 90% points. Its count includes its share of the bonds, so a formally empty shell has one too.", "Energies are from the Fermi level, and states are counted down to −12 eV, or −17 for Hf 5d and Cr 3d. A shell may have gaps between its marks, so its centre is a mean and needn't be a level. Weight in a distant band can pull a mark far out, and the centre too.", "Densities of states are of both spins, and are converged to about 5%, except beside narrow peaks and in dips. Those at the Fermi level are averaged over about 0.1 eV, so beside a steep edge they take in its tail.", "The rest of the states lies in shells that aren't named, such as most elements' outer s, or in no orbital, as between the atoms. Most metals' empty p shells aren't projected on, so their neighbours' counts and shares take in part of that weight.", "These states are calculated without spin–orbit coupling, which would split Hf 5d.", "The remaining notes are on the crystal's structure and ground state.", "r²SCAN puts the magnetic metals Cr, Fe and Co too low in energy beside many of their compounds, so one that has been made can seem unstable, most of all where that element is among its competing phases.", "r²SCAN can give a metal moments that are too large, or that the real one lacks, and can choose the wrong order."], "caution": "The crystal's structure or ground state is in some doubt; see the notes after the results.", "values": {"filled_shells": {"Hf 5d": {"electrons_per_atom": 3.0, "centre_eV": -2.48, "lower_mark_eV": -4.5, "upper_mark_eV": -0.6}, "Cr 3d": {"electrons_per_atom": 5.1, "centre_eV": -1.66, "lower_mark_eV": -3.2, "upper_mark_eV": -0.5}, "Rh 4d": {"electrons_per_atom": 8.3, "centre_eV": -3.35, "lower_mark_eV": -4.6, "upper_mark_eV": -1.7}}, "states_at_the_fermi_level_per_eV_per_atom": 0.49, "mean_states_per_eV_per_atom_in_ranges_from_the_fermi_level": {"−1.5 to 0 eV": 0.87, "−0.3 to 0 eV": 0.54, "0 to 0.3 eV": 0.55, "0 to 1.5 eV": 0.84}, "shares_at_the_fermi_level_percent": {"Hf 5d": 38, "Cr 3d": 37, "Rh 4d": 13, "the rest": 12}, "states_at_the_fermi_level_per_eV_per_atom_of_its_element": {"Hf 5d": 0.37, "Cr 3d": 0.73, "Rh 4d": 0.26}}, "structure": {"cell": {"a": 3.222, "c": 6.516}, "sites": [["Hf", "2g", 0, 0, 0.2473], ["Cr", "1c", 0.5, 0.5, 0], ["Rh", "1d", 0.5, 0.5, 0.5]], "relaxed_in": "r²SCAN", "starting_structure": "a calculated one from the Alexandria database"}, "ground_state": {"method": "r²SCAN", "program": "our DFT code", "energy_above_hull_meV_per_atom": 45, "magnetic_order": "ferromagnetic", "kind_of_order_is_decided_in_this_method": false}, "notes_on_the_results": {"notes": ["Within 1.5 eV of the Fermi level the density of states, per eV and atom and averaged over about 0.1 eV, is highest (1.48) at the lower end of that range. Within 1.5 eV of the Fermi level it is lowest (0.47) at −0.05 eV.", "The remaining notes are on the crystal's structure and ground state.", "The magnetic order is undecided, since the lowest states are too close to rank with confidence."]}, "run_times": {"this_property": ["Our DFT code, r²SCAN single point with density of states (4 atoms, 726 k-points, 4,000-point k-mesh for the density of states, spin-polarised): 71 s on 4 vCPUs (AMD EPYC)."]}}